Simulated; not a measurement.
{"formula": "Ca2Pd2GaAl", "space_group": "Ibam", "property": "relaxed structure and formation energy", "method": {"name": "r²SCAN", "program": "dft", "known_error": "On alloys and other crystals with few anions or none in our tests, it missed measured formation enthalpies by 0.05 eV per atom and volumes by 1.5% on average. Its competing phases and elements may have used any of our builds. Put on one zero, their energies agreed within 0.13 meV per atom in nine of ten, but about one magnetic run in fifty ended in another state."}, "notes": ["A learned potential took the relaxation's first steps, and DFT finished it. No distortion of lower symmetry was looked for, except any that an order of spins or orbitals brings, so the crystal may be unstable against one.", "The hull is built from a list of measured and predicted phases of these elements, in the same method. Most of those were relaxed by a learned potential and then loosely by DFT, which in a few left the potential's cell as it was.", "In our tests the cohesive energies of 22 transition metals missed by 0.4 eV per atom on average, and a compound carries its elements' errors in proportion.", "The states at the Fermi level are averaged over about 0.1 eV.", "Our list of phases has no other structure of this formula, so none was compared."], "structure": {"cell": {"a": 6.062, "b": 13.903, "c": 6.089}, "sites": [["Ca", "8j", 0.2441, 0.1722, 0], ["Pd", "8j", 0.2439, 0.4019, 0], ["Ga", "4a", 0, 0, 0.25], ["Al", "4b", 0.5, 0, 0.25]], "relaxed_in": "r²SCAN", "before_relaxation": {"source": "a calculated one from the Alexandria database", "space_group": "Ibam", "cell": {"a": 6.078, "b": 14.066, "c": 6.089}, "sites": [["Ca", "8j", 0.2441, 0.1725, 0], ["Pd", "8j", 0.2419, 0.3992, 0], ["Ga", "4a", 0, 0, 0.25], ["Al", "4b", 0.5, 0, 0.25]]}}, "values": {"formation_energy_eV_per_atom": -0.699, "energy_above_hull_meV_per_atom": 82, "cohesive_energy_eV_per_atom": 3.83, "band_gap_eV": 0.0, "states_at_fermi_level_per_eV_per_atom": 0.53, "unenhanced_sommerfeld_coefficient_mJ_per_K2_per_mol_of_atoms": 1.24, "density_g_per_cm3": 5.04, "volume_Å3_per_atom": 21.38, "magnetic_order": "none", "dimensions_of_bonding": 3, "is_polar": false, "nearest_neighbours_Å": {"Pd–Al": 2.52, "Pd–Ga": 2.57, "Ca–Pd": 3.19}, "neighbours": {"Ca": "5 Pd (1 at 3.19, 2 at 3.20 and 2 at 3.22 Å), 2 Ga at 3.20 Å, 2 Al at 3.23 Å and 4 Ca (2 at 3.72 and 2 at 3.74 Å)", "Pd": "2 Al at 2.52 Å, 2 Ga at 2.57 Å and 5 Ca (1 at 3.19, 2 at 3.20 and 2 at 3.22 Å)", "Ga": "4 Pd at 2.57 Å, 2 Al at 3.03 Å, 2 Ga at 3.04 Å and 4 Ca at 3.20 Å [distorted cuboctahedron]", "Al": "4 Pd at 2.52 Å, 2 Ga at 3.03 Å, 2 Al at 3.04 Å and 4 Ca at 3.23 Å [distorted cuboctahedron]"}, "lowest_mixture_of_other_formulas": [{"formula": "Ca3Pd2Ga2", "space_group": "Pbcm", "share_of_atoms": 0.583, "formation_energy_eV_per_atom": -0.744, "structure_is_from": "the Materials Project"}, {"formula": "CaPd2Al3", "space_group": "P6/mmm", "share_of_atoms": 0.167, "formation_energy_eV_per_atom": -0.808}, {"formula": "Ca2Pd2Al", "space_group": "C2/c", "share_of_atoms": 0.139, "formation_energy_eV_per_atom": -0.787, "structure_is_from": "the Materials Project"}, {"formula": "PdAl", "space_group": "P2_13", "share_of_atoms": 0.111, "formation_energy_eV_per_atom": -0.926, "structure_is_from": "the Materials Project"}], "energy_above_that_mixture_meV_per_atom": 82}, "notes_on_the_results": {"notes": ["The formation energy is relative to fcc Ca, fcc Pd (ferromagnetic in r²SCAN, unlike the real metal; the moments lower that metal by about 10 meV per Pd atom), α-Ga and fcc Al.", "No lower state came from starting with parallel or opposed spins. The first, coarse run had moments, which died in the relaxation."]}, "run_times": {"relaxation_and_ground_state": ["The learned potential PET-MAD, first guess at the structure, which DFT may not use (12 atoms): 11 s on 4 vCPUs (AMD EPYC).", "r²SCAN single point, 7 runs (12 atoms): from 19 s (128 k-points, light settings) to 46 s (32 k-points, spin-polarised) on 4 vCPUs (Intel Xeon), summing to 4.1 min.", "r²SCAN single point, 4 runs: from 19 s (12 atoms, 432 k-points) to 38 s (24 atoms, 64 k-points, spin-polarised, light settings) on 16 vCPUs (Intel Xeon), summing to 1.9 min.", "r²SCAN relaxation, 2 runs (12 atoms): 26 s (432 k-points, 4 steps) and 40 s (147 k-points, spin-polarised, 5 steps) on 16 vCPUs (Intel Xeon).", "r²SCAN single point with band energies (12 atoms, 200 k-points, bands at 169 k-points): 22 s on 16 vCPUs (Intel Xeon).", "Together these used 71 vCPU-minutes."]}}